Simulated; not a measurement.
{"material": "amorphous SiO₂/largely crystalline HfO₂ with an oxide layer of 75% Cs and 25% Ga", "family": "dipole layers between amorphous silica and largely crystalline hafnia", "design": {"dopant": "Ga", "codopant": "Cs", "share": 75}, "added_cations_1e14_per_cm2": {"Cs": 5.44, "Ga": 1.81}, "method": "Learned potentials made this structure. NEP89 quenched the two films, and PET-MAD relaxed them, and then, with every mass set to 25 u, melted the middle of the stack at 5000 K, held it at 3200 K for 4.5 ps, cooled it to 1400 K in 9 ps and then to 100 K, and relaxed it. r²SCAN at 500 eV (PAW, Γ point, dipole correction) then relaxed it for up to 12 steps, towards 0.12 eV/Å. Atoms tagged 0 stayed where the potentials put them, and those tagged 2 moved as one body. The undoped stacks' and crystalline oxides' values were calculated beforehand in the DFT code, with the same PAW files. A threshold shift is the vacuum step of a blank, which is the same stack with a layer of HfO₂, less this stack's.", "check_against_measurements": "This method missed its check: for six elements, differences between mean shifts were 0.32 V off, where 0.25 was allowed and predicting no change gives 0.44. That supports a large change's direction, and not its size. The other quantities are unchecked. No measured shift was compared for Cs. No measured shift was compared for Ga.", "limits": "There is no silicon channel, gate metal or fixed charge, and the layer was put at the interface by hand. The potentials have no explicit long-range electrostatics. PET-MAD's energies favour large dipoles more than r²SCAN's do, so it probably exaggerates differences between layers. The slab's free faces can set its gap. The melt's height is fixed by an assumed volume for each oxide, which the added thickness mostly repeats.", "note": "This is one small glass. Its step scatters from glass to glass by 0.6 to 1.2 V, depending on the layer, so only the mean of many is a prediction. A state's shares are as the DFT code divides it among the atoms, and another division would give other shares.", "zero_of_the_shifts": "The blank only adds HfO₂ to HfO₂, which should shift nothing, yet its vacuum step lies 0.26 ± 0.05 V from that of the stack with no layer, for an unknown cause. So the zero of these shifts is unsure by about that much, and those from the blank were mostly more negative than the measured ones.", "threshold_shift_of_all_cells_V": {"mean": -1.679, "standard_error": 0.126, "cells": 123, "mean_from_the_stack_with_no_layer": -1.419}, "r2SCAN": {"vacuum_step_hafnia_less_silica_eV": -0.839, "slab_gap_eV": 3.735, "highest_filled_state_shares": {"O": 0.95, "Si": 0.0, "Hf": 0.03, "Cs": 0.01, "Ga": 0.0}, "lowest_empty_state_shares": {"O": 0.41, "Si": 0.0, "Hf": 0.54, "Cs": 0.02, "Ga": 0.02}, "threshold_shift_V": -1.016, "largest_force_left_eV_per_angstrom": 0.101, "dopants": {"Cs": {"effective_coordination_number": 5.72, "oxygen_bond_angstrom": 3.057, "share_of_its_oxygens_on_Si": 0.58, "share_of_its_oxygens_on_Hf": 0.46}, "Ga": {"effective_coordination_number": 4.14, "oxygen_bond_angstrom": 1.9, "share_of_its_oxygens_on_Si": 0.56, "share_of_its_oxygens_on_Hf": 0.44}}, "Si_O_Si_bridges": 44, "oxygens_on_one_Si": 8, "O_O_bonds": 0}, "structure_from_the_learned_potentials": {"cell_angstrom": [10.5, 10.5, 30.0], "elements": "O O O O O O O O O O Si O O Si O Si O Si Si Si O O Si O Si Si O O O O O O O O O Si Si Si Si O O O O Si Si Si Si O O O O O O Si O Si Si Si O Si Si O O O Si O O O O O O O Hf O O Hf O O O Hf Hf O Hf O Hf Hf Hf Hf O Hf O O Hf O O O Hf Hf Hf O O O O O O O O O O O O Hf Hf O Hf Hf O O O Hf O O Hf O O O O O Hf O O O O O O Hf O O Hf O O O O Hf Cs Ga Cs Cs O O O Cs O O O Cs Ga Cs", "tags": "00000010100110011001011100111000000101111111001101010010101110101011111111121122221111221121212211222221111222121122121111112121212212212211222211111111111111", "positions_angstrom": [[5.554, 1.892, 6.251], [6.562, 4.452, 5.743], [10.26, 9.547, 7.688], [0.335, 1.472, 8.807], [4.855, 10.169, 7.615], [3.696, 0.195, 5.275], [10.461, 4.095, 12.162], [0.95, 10.071, 5.362], [0.138, 6.473, 13.236], [6.982, 8.707, 7.716], [5.445, 3.518, 6.545], [2.331, 7.646, 14.287], [4.936, 0.878, 11.904], [2.313, 3.588, 6.179], [0.058, 5.784, 7.954], [3.411, 7.562, 9.587], [2.502, 5.518, 12.647], [0.138, 5.9, 6.339], [1.889, 1.726, 8.411], [2.054, 8.848, 15.381], [4.656, 7.613, 8.52], [1.948, 7.226, 8.961], [1.649, 6.159, 13.882], [9.35, 3.118, 14.45], [2.177, 0.62, 5.735], [10.296, 10.442, 9.017], [0.772, 1.767, 13.25], [3.422, 9.55, 15.9], [9.018, 1.951, 11.98], [8.821, 9.131, 5.658], [3.919, 3.954, 6.087], [5.776, 3.847, 8.135], [0.394, 7.495, 5.99], [2.238, 0.575, 7.343], [6.264, 9.827, 5.475], [6.103, 0.37, 10.854], [7.304, 8.705, 6.103], [2.332, 10.278, 10.521], [0.87, 6.045, 9.344], [1.652, 5.248, 15.164], [8.991, 0.055, 9.958], [6.319, 5.589, 10.213], [3.353, 9.046, 10.27], [2.974, 5.081, 11.149], [7.601, 5.665, 6.185], [6.919, 4.729, 8.939], [8.862, 0.4, 11.554], [7.346, 10.442, 11.88], [7.612, 5.646, 7.807], [3.764, 6.449, 10.697], [9.173, 5.46, 5.738], [9.972, 10.101, 12.473], [2.057, 3.175, 7.726], [10.387, 9.056, 6.146], [0.92, 9.748, 9.956], [5.102, 0.3, 6.131], [7.294, 4.71, 11.244], [5.566, 8.991, 8.481], [1.792, 4.885, 10.023], [0.882, 0.155, 13.092], [9.967, 2.795, 13.038], [7.103, 7.134, 5.648], [6.399, 3.742, 12.148], [1.957, 2.213, 5.312], [9.965, 5.634, 11.999], [1.336, 4.87, 5.829], [5.895, 9.513, 9.977], [8.329, 5.615, 12.122], [3.755, 3.711, 11.182], [10.318, 6.341, 10.562], [2.704, 1.202, 9.765], [6.246, 1.717, 9.98], [4.747, 2.766, 19.185], [1.113, 9.725, 21.088], [8.525, 6.992, 21.036], [1.275, 7.192, 23.193], [8.2, 4.48, 20.755], [2.947, 4.082, 18.872], [8.275, 5.826, 24.669], [10.025, 4.527, 24.298], [4.777, 1.943, 23.196], [4.777, 5.823, 24.665], [10.03, 5.457, 20.535], [8.43, 9.737, 20.604], [10.06, 0.554, 20.513], [6.389, 5.534, 20.445], [6.523, 9.775, 24.295], [6.528, 4.53, 24.296], [10.028, 1.739, 18.905], [6.509, 0.166, 20.521], [6.524, 8.303, 22.903], [1.2, 1.78, 21.063], [1.274, 1.941, 23.197], [1.121, 6.968, 21.15], [1.274, 8.632, 24.718], [8.273, 0.574, 24.672], [4.62, 8.134, 19.496], [1.292, 2.979, 19.424], [10.023, 9.777, 24.296], [3.026, 3.052, 22.911], [10.025, 3.053, 22.91], [8.272, 8.632, 24.715], [4.778, 3.383, 24.722], [4.832, 1.614, 20.904], [10.494, 9.472, 18.956], [4.678, 6.875, 21.103], [6.51, 4.035, 18.894], [4.772, 0.574, 24.668], [10.025, 8.302, 22.906], [3.025, 8.304, 22.906], [4.707, 4.395, 20.635], [8.274, 7.191, 23.19], [2.991, 5.538, 20.531], [8.374, 1.786, 21.057], [4.774, 7.191, 23.191], [3.026, 4.527, 24.298], [2.834, 1.582, 19.179], [1.276, 5.822, 24.666], [5.788, 9.632, 18.652], [8.231, 2.979, 19.426], [6.046, 6.796, 18.963], [4.691, 1.972, 17.282], [10.054, 8.283, 20.533], [1.29, 4.403, 20.844], [8.276, 3.384, 24.722], [10.386, 6.902, 19.057], [10.022, 5.774, 22.71], [1.217, 8.254, 16.63], [8.275, 1.94, 23.198], [6.218, 10.306, 15.767], [1.274, 3.381, 24.725], [3.018, 0.525, 22.711], [10.013, 4.142, 18.941], [3.025, 5.776, 22.711], [10.021, 0.525, 22.712], [2.903, 0.156, 20.62], [4.775, 8.631, 24.719], [6.522, 0.525, 22.711], [4.889, 0.002, 17.023], [4.73, 9.578, 20.94], [1.272, 0.572, 24.67], [6.527, 5.775, 22.708], [6.528, 3.054, 22.908], [3.024, 9.778, 24.296], [1.783, 2.505, 15.847], [5.178, 2.653, 11.204], [5.026, 8.667, 13.188], [4.202, 5.668, 16.568], [6.741, 1.543, 19.089], [2.161, 10.371, 12.141], [2.94, 6.904, 19.009], [6.579, 2.341, 14.562], [8.002, 3.973, 9.92], [2.973, 9.379, 18.953], [1.153, 9.99, 14.564], [9.475, 5.68, 16.238], [1.482, 8.241, 18.453], [8.998, 10.182, 16.573]]}, "structure_after_r2SCAN": {"cell_angstrom": [10.5, 10.5, 30.0], "elements": "O O O O O O O O O O Si O O Si O Si O Si Si Si O O Si O Si Si O O O O O O O O O Si Si Si Si O O O O Si Si Si Si O O O O O O Si O Si Si Si O Si Si O O O Si O O O O O O O Hf O O Hf O O O Hf Hf O Hf O Hf Hf Hf Hf O Hf O O Hf O O O Hf Hf Hf O O O O O O O O O O O O Hf Hf O Hf Hf O O O Hf O O Hf O O O O O Hf O O O O O O Hf O O Hf O O O O Hf Cs Ga Cs Cs O O O Cs O O O Cs Ga Cs", "tags": "00000010100110011001011100111000000101111111001101010010101110101011111111121122221111221121212211222221111222121122121111112121212212212211222211111111111111", "positions_angstrom": [[5.554, 1.892, 6.251], [6.562, 4.452, 5.743], [10.26, 9.547, 7.688], [0.335, 1.472, 8.807], [4.855, 10.169, 7.615], [3.696, 0.195, 5.275], [10.356, 4.073, 12.095], [0.95, 10.071, 5.362], [0.017, 6.47, 13.145], [6.982, 8.707, 7.716], [5.445, 3.518, 6.545], [2.18, 7.529, 14.25], [4.887, 0.844, 11.893], [2.313, 3.588, 6.179], [0.058, 5.784, 7.954], [3.405, 7.551, 9.583], [2.405, 5.458, 12.621], [0.138, 5.9, 6.339], [1.889, 1.726, 8.411], [1.772, 8.694, 15.338], [4.656, 7.613, 8.52], [1.935, 7.225, 8.969], [1.484, 6.076, 13.82], [9.146, 2.969, 14.281], [2.177, 0.62, 5.735], [10.296, 10.442, 9.017], [0.685, 1.734, 13.13], [3.111, 9.284, 16.02], [8.985, 1.91, 11.784], [8.821, 9.131, 5.658], [3.919, 3.954, 6.087], [5.776, 3.847, 8.135], [0.394, 7.495, 5.99], [2.238, 0.575, 7.343], [6.264, 9.827, 5.475], [6.065, 0.339, 10.863], [7.304, 8.705, 6.103], [2.334, 10.271, 10.505], [0.849, 6.048, 9.338], [1.36, 5.108, 15.049], [8.948, -0.013, 9.892], [6.276, 5.569, 10.201], [3.349, 9.038, 10.256], [2.924, 5.064, 11.133], [7.601, 5.665, 6.185], [6.919, 4.729, 8.939], [8.814, 0.342, 11.477], [7.312, 10.402, 11.87], [7.612, 5.646, 7.807], [3.724, 6.435, 10.702], [9.173, 5.46, 5.738], [9.92, 10.059, 12.403], [2.057, 3.175, 7.726], [10.387, 9.056, 6.146], [0.914, 9.752, 9.954], [5.102, 0.3, 6.131], [7.219, 4.676, 11.24], [5.566, 8.991, 8.481], [1.754, 4.872, 10.0], [0.828, 0.12, 13.018], [9.862, 2.731, 12.898], [7.103, 7.134, 5.648], [6.333, 3.697, 12.135], [1.957, 2.213, 5.312], [9.863, 5.61, 11.93], [1.336, 4.87, 5.829], [5.884, 9.485, 9.983], [8.234, 5.602, 12.113], [3.726, 3.703, 11.148], [10.245, 6.322, 10.511], [2.709, 1.198, 9.759], [6.209, 1.677, 9.976], [3.695, 2.424, 18.954], [0.087, 9.279, 20.784], [7.522, 6.518, 20.707], [0.267, 6.731, 22.883], [7.232, 3.994, 20.469], [1.954, 3.671, 18.613], [7.267, 5.365, 24.359], [9.017, 4.066, 23.988], [3.77, 1.482, 22.886], [3.77, 5.362, 24.355], [9.035, 4.994, 20.224], [7.462, 9.268, 20.316], [9.06, 0.085, 20.198], [5.438, 5.105, 20.166], [5.515, 9.315, 23.985], [5.52, 4.069, 23.986], [9.044, 1.288, 18.604], [5.56, -0.278, 20.225], [5.516, 7.842, 22.593], [0.194, 1.327, 20.752], [0.266, 1.48, 22.887], [0.13, 6.51, 20.831], [0.266, 8.171, 24.408], [7.265, 0.113, 24.362], [3.667, 7.733, 19.204], [0.292, 2.536, 19.143], [9.015, 9.316, 23.986], [2.018, 2.592, 22.601], [9.017, 2.592, 22.6], [7.264, 8.172, 24.405], [3.771, 2.922, 24.412], [3.888, 1.194, 20.599], [9.53, 9.01, 18.614], [3.669, 6.461, 20.792], [5.53, 3.59, 18.646], [3.764, 0.113, 24.358], [9.017, 7.842, 22.596], [2.017, 7.843, 22.596], [3.717, 4.004, 20.361], [7.267, 6.73, 22.88], [1.986, 5.141, 20.215], [7.305, 1.302, 20.716], [3.766, 6.731, 22.881], [2.018, 4.066, 23.988], [1.874, 1.171, 18.89], [0.268, 5.361, 24.356], [4.992, 9.129, 18.473], [7.24, 2.524, 19.105], [5.103, 6.359, 18.7], [3.86, 1.816, 17.006], [9.059, 7.82, 20.183], [0.29, 3.961, 20.537], [7.268, 2.923, 24.412], [9.435, 6.44, 18.724], [9.014, 5.313, 22.4], [0.656, 8.088, 16.345], [7.267, 1.48, 22.888], [5.888, 10.298, 15.64], [0.266, 2.92, 24.415], [2.01, 0.064, 22.401], [9.008, 3.69, 18.63], [2.017, 5.315, 22.401], [9.013, 0.064, 22.402], [1.919, -0.28, 20.332], [3.767, 8.171, 24.409], [5.514, 0.064, 22.401], [4.577, -0.069, 16.937], [3.765, 9.159, 20.663], [0.264, 0.112, 24.36], [5.519, 5.314, 22.398], [5.52, 2.593, 22.598], [2.016, 9.318, 23.986], [1.21, 2.363, 15.852], [5.118, 2.612, 11.17], [4.857, 8.626, 13.216], [3.882, 5.183, 16.336], [5.765, 1.017, 18.641], [2.145, 10.347, 12.12], [1.992, 6.469, 18.668], [6.342, 2.385, 14.619], [7.975, 3.959, 9.93], [1.983, 8.932, 18.792], [1.055, 9.936, 14.478], [9.101, 5.488, 15.892], [0.58, 7.812, 18.176], [8.702, 9.989, 16.004]]}, "run_times": ["melt and quench of 2 cells with the learned potential PET-MAD, 64 runs (158 atoms): 3,193 to 6,081 s each on 4 vCPUs (AMD EPYC).", "r²SCAN relaxation, 125 runs (158 atoms): 126 to 1,366 s each on 16 vCPUs (AMD EPYC, Intel Xeon).", "HSE06 single point, 4 runs (158 atoms): 643 to 978 s each on 16 vCPUs (AMD EPYC, Intel Xeon)."]}